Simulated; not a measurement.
{"formula": "Ba2CuWO6", "space_group": "I4/mmm", "property": "Bader charges", "method": {"name": "r²SCAN, with Bader's analysis of the density", "program": "our DFT code", "known_error": "In our tests on over 100 crystals, our DFT code's and VASP's mean charges of an element differed by 0.01 e in the median, and by about 0.3 e at most, in perchlorates, where our DFT code's match a calculation with all the electrons."}, "notes": ["A Bader charge is not an oxidation state: in a salt it's usually smaller, and in an alloy it also counts how the atoms share the space.", "Our own script averages the atoms' charges, and gives any maximum of the density on a bond between two like atoms of a non-metal or metalloid to those atoms.", "The values leave out spin–orbit coupling.", "The remaining notes are on the crystal's structure and ground state.", "A measured crystal that otherwise matches it is reported with a distortion to a lower symmetry, which the calculated one lacks.", "r²SCAN can choose the wrong magnetic order, or give one to a crystal that really has none."], "caution": "The crystal's structure or ground state is in some doubt; see the notes after the results.", "structure": {"cell": {"a": 5.539, "c": 8.792}, "sites": [["Ba", "4d", 0, 0.5, 0.25], ["Cu", "2a", 0, 0, 0], ["W", "2b", 0, 0, 0.5], ["O", "4e", 0, 0, 0.2824], ["O", "8h", 0.2535, 0.2535, 0]], "relaxed_in": "r²SCAN", "starting_structure": "a measured one from the Crystallography Open Database"}, "values": {"mean_charges_e": {"Ba": 1.61, "Cu": 1.25, "W": 3.07, "O": -1.26}, "mean_basin_volumes_Å3": {"Ba": 21.3, "Cu": 9.3, "W": 8.5, "O": 12.4}}, "ground_state": {"method": "r²SCAN", "program": "our DFT code", "energy_above_hull_meV_per_atom": 12, "magnetic_order": "antiferromagnetic"}, "notes_on_the_results": {"notes": ["The remaining notes are on the crystal's structure and ground state.", "The crystal's relaxation began in space group I4/m with 10 atoms in the primitive cell, and ended within 0.03 Å of the higher symmetry of space group I4/mmm.", "Without a U, the gap in r²SCAN of a compound with moments on an open d shell can be several times too narrow."]}, "run_times": {"this_property": ["Our DFT code, r²SCAN single point with Bader charges (20 atoms, 168 k-points, spin-polarised): 48 s on 16 vCPUs (AMD EPYC)."]}}